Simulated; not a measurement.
{"formula": "Ag2HgGeTe3Se", "space_group": "Cm", "property": "refractive index and optical absorption", "method": {"name": "r²SCAN with spin–orbit coupling, by independent particles, with the shift that would give HSE06's gap without the coupling, and without excitons, local fields or phonons", "program": "dft"}, "notes": ["Optical spectrum by independent particles, in the DFT code with r²SCAN and spin–orbit coupling, on the structure that r²SCAN+rVV10 relaxed, without excitons, local fields or phonons. Each transition is smeared by 0.1 eV, which limits how well an onset is placed.", "The remaining notes are on the crystal's structure and ground state.", "The ground state's two gaps alone don't show whether spin–orbit coupling has inverted the bands.", "r²SCAN+rVV10 puts Cu's and Ag's filled d levels too high, so such a compound's gap is typically 0.6 to 1.1 eV too narrow, and can close.", "With spin–orbit coupling a gap in r²SCAN+rVV10 is usually too narrow, unless the bands are inverted, so it needn't be nearer the real one than the gap without."], "caution": "Some of these results are doubtful; see the notes after them.", "structure": {"cell": {"a": 8.817, "b": 8.832, "c": 7.516, "beta": 125.12}, "sites": [["Ag", "4b", 0, 0.2281, 0], ["Hg", "2a", 0.5677, 0, 0.4985], ["Ge", "2a", 0.0339, 0, 0.4704], ["Te", "2a", 0.669, 0, 0.2062], ["Te", "4b", 0.1263, 0.2314, 0.7312], ["Se", "2a", 0.1574, 0, 0.2621]], "relaxed_in": "r²SCAN+rVV10", "starting_structure": "a calculated one from the Open Quantum Materials Database"}, "values": {"refractive_index_at_589_nm": null, "onset_of_direct_absorption_at_1_per_μm_eV": null}, "ground_state": {"method": "r²SCAN+rVV10", "program": "dft", "energy_above_hull_meV_per_atom": 27, "magnetic_order": "none"}, "notes_on_the_results": {"notes": ["Since the unshifted direct gap with the coupling is so narrow, none of the figures in these notes is given as a value.", "Every transition is moved up by 0.35 eV, which without the coupling would make the least direct gap 0.52 eV, as in HSE06. The coupling narrows r²SCAN's least direct gap by 0.09 eV, to 0.09 eV, which the shift makes 0.43 eV. It narrows r²SCAN's band gap by 0.10 eV, and the same change turns the 0.52 eV in HSE06 into 0.43 eV.", "Averaged over polarisations, absorption reaches 1 per μm (10⁴ cm⁻¹) at 0.43 eV, which is 0.01 eV above the band gap of 0.43 eV, and 10 per μm at 0.43 eV. At 589 nm (2.10 eV) it is 25 per μm.", "Some polarisation reaches 1 per μm at 0.43 eV, and at 0.71 eV all of them do, a spread of 0.28 eV.", "Up to 7 eV, the mean ε₂ has peaks of 8.2 at 1.9 eV and 11 at 3.9 eV.", "With the ions held, the mean permittivity is 18.49 in the static limit, for a long-wave index of 4.30 and a birefringence of 1.464. At 589 nm the mean refractive index is 3.10 (3.07 at 60° from a, 3.07 at 25° from c and 3.16 along b), with a birefringence of 0.091. That photon's energy lies above the direct gap, so the index there is the real part of a complex one, and can change fast with the wavelength. The mean index doesn't rise from 656 nm to 486, where it is 3.39 and 2.92, so it has no Abbe number.", "Sunlight (AM1.5G) offers 66.8 mA/cm² above the band gap of 0.43 eV, of which a film 500 nm thick on a mirror, with no reflection at its front, absorbs 64.8. With only the radiative loss of a perfect absorber with that gap, the film's efficiency would be 10.7%.", "Without the coupling, by the same functional and shift, absorption would reach 1 per μm at 0.52 eV, which is at its band gap of 0.52 eV; the spread between polarisations would be 0.50 eV; at 589 nm the absorption would be 27 per μm and the index 3.06; the film's efficiency would be 14.9%.", "The shift exceeds the unshifted direct gap with the coupling, so the strength of the absorption near the edge is uncertain. The coupling could be strong enough here to have inverted the bands, which this crystal's symmetry wouldn't show. If it has, this isn't an ordinary insulator's spectrum. With the coupling the unshifted direct gap is under 0.15 eV. In this sum one k-point at so narrow a gap stands for its whole cell of the mesh, or is missed, so the absorption near the edge and the permittivity can be out several times over.", "The remaining notes are on the crystal's structure and ground state.", "The crystal's relaxation moved far from the starting structure."], "on_the_method": {"known_error": "Our tests don't cover a spectrum that fails its checks."}}, "run_times": {"this_property": ["r²SCAN single point, 2 runs (8 atoms): 7 s (36 k-points) and 22 s (180 k-points) on 4 vCPUs (Intel Xeon).", "r²SCAN single point with band energies (8 atoms, 100 k-points, bands at 146 k-points): 20 s on 16 vCPUs (Intel Xeon).", "r²SCAN single point with band energies, 2 runs (8 atoms, 100 k-points, bands at 5 k-points): 19 s each on 4 vCPUs (Intel Xeon).", "HSE06 single point with band energies, 2 runs (8 atoms, 75 k-points): 2.1 min (bands at 2 k-points) and 3.9 min (bands at 5 k-points) on 16 vCPUs (AMD EPYC).", "HSE06 single point (8 atoms, 75 k-points): 2.4 min on 16 vCPUs (AMD EPYC).", "r²SCAN+SOC single point with band energies (8 atoms, 75 k-points, with a search for the band edges): 5.2 min on 16 vCPUs (AMD EPYC).", "r²SCAN+SOC ground state and band symmetries (8 atoms, 4×4×4 k-mesh): 61 s on 16 vCPUs (AMD EPYC).", "r²SCAN+SOC single point with independent-particle optics (8 atoms, 60 k-points, 480-point k-mesh for the optics, 86 empty bands): 14 min on 16 vCPUs (AMD EPYC).", "r²SCAN single point with independent-particle optics (8 atoms, 60 k-points, 480-point k-mesh for the optics, 43 empty bands): 1.8 min on 16 vCPUs (AMD EPYC).", "r²SCAN single point with independent-particle optics (8 atoms, 128 k-points, 43 empty bands): 33 min on 4 vCPUs (AMD EPYC).", "Together these used 11 vCPU-hours."]}}